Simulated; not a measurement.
{"formula": "Zr2CoAg", "space_group": "P4/mmm", "property": "relaxed structure and formation energy", "method": {"name": "r²SCAN", "program": "dft", "known_error": "On magnetic metals in our tests, it missed measured formation enthalpies by 0.08 eV per atom and volumes by 2% on average. Its competing phases and elements may have used any of our builds. Put on one zero, their energies agreed within 0.13 meV per atom in nine of ten, but about one magnetic run in fifty ended in another state."}, "notes": ["The hull is built from a list of measured and predicted phases of these elements, in the same method. Most of those were relaxed by a learned potential and then loosely by DFT, which in a few left the potential's cell as it was.", "In our tests the cohesive energies of 22 transition metals missed by 0.4 eV per atom on average, and a compound carries its elements' errors in proportion.", "The states at the Fermi level are averaged over about 0.1 eV.", "The formation energy is relative to ω-Zr (lower in r²SCAN than its usual form), ferromagnetic fcc Co (lower in r²SCAN than its usual form) and fcc Ag.", "Our list of phases has no other structure of this formula, so none was compared.", "r²SCAN puts the magnetic metals Cr, Fe and Co too low in energy beside many of their compounds, so one that has been made can seem unstable, most of all where that element is among its competing phases. In our tests, the formation energies of CoSb, Co₂P, Zr₂Co, HfCo₂, FeGe, FeSi and Cr₃Si lay about 0.1 to 0.2 eV per atom above measured ones, but those of Pt's alloys with Cr or Fe (CrPt₃, FePt, FePt₃ and Fe₃Pt) lay about as far below.", "r²SCAN can give a metal moments that are too large, or that the real one lacks, and can choose the wrong order."], "caution": "Some of these results are doubtful; see the notes after them.", "structure": {"cell": {"a": 3.175, "c": 7.262}, "sites": [["Zr", "2g", 0, 0, 0.2224], ["Co", "1c", 0.5, 0.5, 0], ["Ag", "1d", 0.5, 0.5, 0.5]], "relaxed_in": "r²SCAN", "before_relaxation": {"source": "a calculated one from the Alexandria database", "space_group": "P2/m", "cell": {"a": 3.186, "b": 3.122, "c": 7.365, "beta": 92.55}, "sites": [["Zr", "2m", 0.4721, 0, 0.2159], ["Co", "1b", 0, 0.5, 0], ["Ag", "1f", 0, 0.5, 0.5]]}}, "values": {"formation_energy_eV_per_atom": -0.141, "energy_above_hull_meV_per_atom": 80, "cohesive_energy_eV_per_atom": 4.88, "band_gap_eV": 0.0, "states_at_fermi_level_per_eV_per_atom": 0.75, "unenhanced_sommerfeld_coefficient_mJ_per_K2_per_mol_of_atoms": 1.77, "density_g_per_cm3": 7.92, "volume_Å3_per_atom": 18.3, "magnetic_order": "antiferromagnetic", "kind_of_order_is_decided_in_this_method": false, "net_moment_μB_per_formula_unit": 0.0, "dimensions_of_bonding": 3, "is_polar": false, "nearest_neighbours_Å": {"Zr–Co": 2.77, "Zr–Ag": 3.02}, "neighbours": {"Zr": "4 Co at 2.77 Å, 4 Ag at 3.02 Å and 5 Zr (4 at 3.18 and 1 at 3.23 Å)", "Co": "8 Zr at 2.77 Å and 4 Co at 3.18 Å", "Ag": "8 Zr at 3.02 Å and 4 Ag at 3.18 Å"}, "shortest_distances_of_other_pairs_Å": {"Co–Ag": 3.63}, "lowest_mixture_of_other_formulas": [{"formula": "ZrAg", "space_group": "P4/nmm", "share_of_atoms": 0.5, "formation_energy_eV_per_atom": -0.123, "structure_is_from": "the Materials Project"}, {"formula": "ZrCo", "space_group": "Pm-3m", "share_of_atoms": 0.5, "formation_energy_eV_per_atom": -0.318, "structure_is_from": "the Materials Project"}], "energy_above_that_mixture_meV_per_atom": 80}, "notes_on_the_results": {"notes": ["DFT reaches this structure both by itself and after a learned potential has taken the relaxation's first steps. No distortion of lower symmetry was looked for, except any that an order of spins or orbitals brings, so the crystal may be unstable against one.", "The crystal's relaxation began in space group P2/m with 4 atoms in the primitive cell, and ended within 0.03 Å of the higher symmetry of space group P4/mmm.", "The magnetic order is undecided, since the lowest states are too close to rank with confidence."]}, "run_times": {"relaxation_and_ground_state": ["The learned potential PET-OMat, first guess at the structure, which DFT may not use (4 atoms): 9 s on 4 vCPUs (AMD EPYC).", "r²SCAN single point, 13 runs: from 10 s (4 atoms, 600 k-points, light settings) to 34 s (8 atoms, 324 k-points, spin-polarised, light settings) on 4 vCPUs (Intel Xeon), summing to 4.3 min.", "r²SCAN single point, 2 runs (16 atoms, spin-polarised, light settings): 12 s (160 k-points) and 13 s (192 k-points) on 16 vCPUs (AMD EPYC).", "r²SCAN relaxation, 8 runs (spin-polarised): from 11 s (8 atoms, 252 k-points, 5 steps) to 2.2 min (8 atoms, 1,440 k-points, 6 steps) on 16 vCPUs, summing to 7.0 min.", "r²SCAN relaxation (4 atoms, 196 k-points, spin-polarised, 5 steps): 26 s on 4 vCPUs (Intel Xeon).", "r²SCAN single point with band energies (8 atoms, 1,440 k-points, bands at 286 k-points, spin-polarised): 70 s on 16 vCPUs (Intel Xeon).", "Together these used 2.6 vCPU-hours."]}}